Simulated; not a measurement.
{"formula": "IrPdSb4", "space_group": "P2_1/c", "property": "optical response and colour of a metal", "method": {"name": "r²SCAN", "program": "dft", "known_error": "In our tests on 21 metals, its reflectance near 633 nm missed the measured one by 4 percentage points in the median, but by 19 to 28 in copper, TiN and AuAl₂, and in an earlier test by 38 in VN."}, "notes": ["The spectrum is that of independent particles, without local fields or spin–orbit coupling. The free electrons' damping isn't calculated, but taken as 0.1 eV. The transitions between bands are smeared by 0.1 eV, and their lifetimes, which would smooth peaks and dips, are left out.", "A reflectance is a flat surface's at normal incidence, and the colour is that of its mirror reflection in daylight. They and ε are means over polarisations. The film is free-standing and has that mean ε, and the sunlight is AM1.5G. The sphere is far smaller than the wavelength, and a value for a range is a mean over photon energy.", "The lowest plasmon is taken as the first energy at which ε₁ rises through zero with an ε₂ under 2, or under 5 if that zero is sharp. The strongest peak of energy loss can lie far higher. Over 8 eV ε₁ often grazes zero, so the plasmon can be many eV wide, and another zero could have counted. Its energy hasn't been tested against measurement."], "structure": {"cell": {"a": 6.465, "b": 6.51, "c": 6.498, "beta": 91.98}, "sites": [["Ir", "2a", 0, 0, 0], ["Pd", "2d", 0.5, 0, 0.5], ["Sb", "4e", 0.1165, 0.1284, 0.6338], ["Sb", "4e", 0.3708, 0.6282, 0.6164]], "relaxed_in": "r²SCAN", "starting_structure": "a calculated one from the Alexandria database"}, "values": {"unscreened_plasma_energy_of_free_electrons_eV": 3.05, "least_unscreened_plasma_energy_over_polarisations_eV": 2.79, "polarisation_of_plasmon_and_onset": "in the direction in which the crystal conducts best", "lowest_plasmon_eV": 17.28, "interband_onset_eV": null, "reflectance_percent": {"450 nm": 54, "550 nm": 57, "633 nm": 56, "650 nm": 55}, "permittivity_at_633_nm": {"ε1": 11, "ε2": 30}, "interband_ε2": {"0.5 eV": 53, "0.75 eV": 22, "1 eV": 18, "1.25 eV": 22, "1.5 eV": 23, "2 eV": 30, "3 eV": 16, "5 eV": 8.7}, "colour_CIELAB": {"L*": 80, "a*": -1, "b*": 2, "C*": 3}, "sunlight_absorbed_by_an_opaque_piece_percent": 46, "daylight_through_a_10_nm_film_percent": 16, "width_of_hyperbolic_range_eV": 0.0, "absorption_of_a_small_sphere_in_water_um2_per_um3": {"400 to 700 nm": 11, "700 to 1350 nm": 4.0}, "mean_interband_ε2_from_800_to_2500_nm": 24}, "ground_state": {"method": "r²SCAN", "program": "dft", "energy_above_hull_meV_per_atom": 69, "magnetic_order": "none"}, "notes_on_the_results": {"notes": ["The free electrons' plasma energy is 3.05 eV (3.3 along b, 3.1 at 45° from c and 2.8 at 43° from a). The plasmon is given for light polarised in the direction in which the crystal conducts best. That polarisation's ε₁ first rises through zero at 0.83 eV, but with an ε₂ of 18 that is too damped to count as a plasmon. The lowest zero that is sharp, or has little loss, is the plasmon at 17.28 eV.", "Up to 8 eV, the mean ε₂ of the transitions between bands has a local peak of 30 at 2.0 eV. For light polarised in the direction in which the crystal conducts best, the ε₂ of the transitions between bands is already over 1 at 0.3 eV, the lowest energy that is looked at, so no onset is given. A clear window, in which it stays under 1 just above the plasmon, is looked for only where the plasmon lies under 5 eV.", "The absorption of a small sphere of it in water has no strong, clear peak between 0.5 and 5 eV, but rises to 60 μm² per μm³ by 5 eV. The sphere's plasmon needs ε₁ near −3.5 and a small ε₂.", "From 2.81 eV to 4.00 eV, ε₁ is negative for one polarisation and positive for another, and that is the widest of several such stretches. But to count as hyperbolic it has to be larger in size than ε₂ in both, and no such range is 0.05 eV wide. Within that stretch it comes nearest at 3.32 eV, where ε is −3.0 + 15i at 28° from a and 2.5 + 15i at 26° from c."]}, "run_times": {"this_property": ["r²SCAN single point with independent-particle optics (12 atoms, 224 k-points, 193 bands, k·p interpolation between the k-points): 2.6 min on 16 vCPUs (Intel Xeon)."]}}